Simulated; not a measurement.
{"formula": "CuP10", "space_group": "P-1", "property": "vacancy", "of": {"defect": "P vacancy", "site": ["P", "2i", 0.0542, 0.3203, 0.9201], "charge": 0}, "method": {"name": "r²SCAN+rVV10 supercell, relaxed in a fixed cell", "program": "dft", "known_error": "In 25 pure metals the vacancy's energy was 0.3 eV from the measured one on average and up to 1.1 eV off, and five vacancies other than O's in compounds with a gap were 0.2 to 1.1 eV too low; no alloy or metallic compound was checked, and of magnetic compounds only two oxides, whose O vacancies were 0.3 and 0.9 eV too high."}, "notes": ["It is in a supercell of 88 atoms that repeats every 12.9 Å.", "In the compound the chemical potential of P is at most its element's, and wherever it is lower, the vacancy costs less by as much.", "Only the neutral defect was calculated, though in a crystal with a gap a charged one may cost less.", "An element's sites are numbered in the order in which the structure lists them.", "The remaining notes are on the crystal's structure and ground state.", "The gap in r²SCAN+rVV10 is typically 20 to 30% too narrow, by our tests."], "values": {"formation_energy_with_its_atom_put_in_its_element_eV": 1.27, "the_same_with_no_atom_moved_eV": 2.97, "element_as": "black P (space group Cmce; measured enthalpies usually start from red P or else from white P, which lies higher)", "change_of_net_moment_muB": 1.0}, "structure": {"cell": {"a": 7.114, "b": 11.495, "c": 11.83, "alpha": 68.08, "beta": 83.5, "gamma": 84.02}, "sites": [["Cu", "2i", 0.2294, 0.1176, 0.468], ["Cu", "2i", 0.2262, 0.823, 0.7524], ["P", "2i", 0.0542, 0.3203, 0.9201], ["P", "2i", 0.0547, 0.5482, 0.6916], ["P", "2i", 0.0619, 0.8305, 0.462], ["P", "2i", 0.0672, 0.1018, 0.2005], ["P", "2i", 0.1626, 0.8968, 0.2638], ["P", "2i", 0.1672, 0.6307, 0.5004], ["P", "2i", 0.1725, 0.1276, 0.0086], ["P", "2i", 0.1848, 0.355, 0.7338], ["P", "2i", 0.2258, 0.4393, 0.9776], ["P", "2i", 0.2491, 0.2044, 0.259], ["P", "2i", 0.2504, 0.9054, 0.5453], ["P", "2i", 0.239, 0.6117, 0.795], ["P", "2i", 0.4796, 0.4271, 0.2918], ["P", "2i", 0.4892, 0.6497, 0.0567], ["P", "2i", 0.4766, 0.9063, 0.2677], ["P", "2i", 0.4881, 0.1594, 0.5327], ["P", "2i", 0.4794, 0.6381, 0.5127], ["P", "2i", 0.4849, 0.1471, 0.0131], ["P", "2i", 0.4925, 0.8862, 0.7923], ["P", "2i", 0.5002, 0.6278, 0.2487]], "relaxed_in": "r²SCAN+rVV10", "starting_structure": "a calculated one from the Materials Project"}, "ground_state": {"method": "r²SCAN+rVV10", "program": "dft", "energy_above_hull_meV_per_atom": 0, "magnetic_order": "none"}, "notes_on_the_results": {"notes": ["Of the sites that DFT relaxed, the cheapest is P1.", "Relaxing moves the nearest atoms: 3 P by between 1.52 Å inwards and 0.05 Å outwards. The distances that shorten by 0.4 Å or more, to under 3.6 Å, are 1 P–P from 3.52 to 2.25 Å, 1 P–P from 3.42 to 2.25 Å and 1 P–P from 3.99 to 3.25 Å.", "The crystal's gap in r²SCAN+rVV10 is 1.14 eV, and the vacancy leaves 1.0 empty states about 0.2 eV above the valence band.", "A learned potential (PET-OMat) gave DFT its first guesses. It also pushed the atoms around this vacancy to look for other minima, and the lowest that it reached in that way led DFT to a higher form. Also relaxed: P13 from its first guess, 0.35 eV higher (its largest move is P's 1.04 Å and its shortest new contact is P–P at 2.28 Å); P18, 0.50 eV higher (its largest move is P's 0.81 Å and its shortest new contact is P–P at 2.28 Å); P12 from its first guess, 0.50 eV higher (its largest move is P's 0.79 Å and its shortest new contact is P–P at 2.25 Å); P1 from the undistorted crystal, 0.52 eV higher; P17 from its first guess, 0.55 eV higher; P13 from a pushed guess, 0.55 eV higher; P10 from its first guess, 0.57 eV higher; P6, 0.61 eV higher; P2 from its first guess, 0.61 eV higher; P10 from a pushed guess, 0.67 eV higher; P7 from its first guess, 0.75 eV higher; P1 from a pushed guess, 0.75 eV higher; and 13 more. Further sites were relaxed only with that potential, which puts P20, P9 and P8 higher, though it can misrank them."]}, "run_times": {"this_property": ["The learned potential PET-OMat, relaxations of a supercell with a vacancy (87 atoms, 20 defect positions): 3.8 min on 16 vCPUs (AMD EPYC).", "r²SCAN+rVV10 relaxation in a fixed cell, 81 runs (4 k-points): from 22 s (87 atoms, 6 steps) to 2.6 min (87 atoms, spin-polarised, 4 steps) on 16 vCPUs, summing to 88 min.", "r²SCAN+rVV10 single point, 102 runs: from 9 s (44 atoms, 8 k-points) to 2.2 min (87 atoms, 4 k-points, spin-polarised) on 16 vCPUs, summing to 84 min.", "Together these used 47 vCPU-hours.", "Its runs, timed or not, include those on the perfect crystal, but not any shared ones behind its element's energy."]}}